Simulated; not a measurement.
{"series": "Core levels after a step on several surfaces: a surface X displaces CO from W(CO)₆", "what_changes": "the surface", "about": "These values are gathered from the members' own records, and the series may have further members that aren't given here. A pair of members is compared in the methods that have both. The methods disagree on it if two put it in opposite orders, each by more than any stated margin, and it's otherwise too close to tell if one is within that margin. Signs are counted likewise. A percentage is null where the mean size is within the margin. Agreement between methods doesn't show that they're right.", "quantities": [{"quantity": "W 4f7/2 binding energy from the clean face's vacuum level, in eV", "methods_and_checks": ["Plane-wave PAW DFT in VASP 6.6.1, as the difference of total energies with and without a core hole, corrected on a surface for the hole's periodic images. Each functional takes the same structure, which r²SCAN+rVV10 in our DFT code relaxed, mostly from a learned potential's proposal. Each element's binding energies are tied to one measured line, so the functionals' agreement on their size shows little, and it's their changes between members that test them. The runs have a frozen core, and on our test molecules r²SCAN's 2p shifts of Al, Si, P and S were on average 6 to 7% larger than all-electron PySCF's, by up to 0.6 eV, and some metals' were off by as large a share or more. A small shift whose initial- and final-state parts nearly cancel can be off by a larger one. A member with unlike atoms of an element gives the sort that its note names. Unless the quantity names an element, that atom can be of another element from one member to the next, as the one that binds comes first. Outside metals each face has its own zero, its vacuum level, so a change of binding energy between faces includes that of their potentials, and spectra wouldn't show it as it stands. Members can differ in their site and coverage, and their own records have the known errors."], "members": [{"member": "hydroxylated monoclinic HfO₂(-111), with 2.3 terminal OH and 2.3 bridging OH per nm²", "note": "4f7/2 of W in C5O5W, bonded to 5 C, and to O of the surface; its sort is unchecked against measurements", "r²SCAN": 36.79, "HSE06": 36.56, "PBEsol": 36.71}, {"member": "hydroxylated α-Al₂O₃(0001), with 15.3 bridging OH per nm²", "note": "4f7/2 of W in C5O5W, bonded to 5 C, and to O of the surface; its sort is unchecked against measurements", "r²SCAN": 36.11, "HSE06": 35.88, "PBEsol": 36.08}, {"member": "α-cristobalite SiO₂(101) with 4.9 single silanols per nm²", "note": "4f7/2 of W in C5O5W, bonded to 5 C, and to O of the surface; its sort is unchecked against measurements", "r²SCAN": 37.14, "HSE06": 36.89, "PBEsol": 37.09}], "agreement": {"margin": 0.1, "all methods": {"on_each_member's_sign": {"agree": 3, "disagree": 0}, "on_each_pair's_order": {"agree": 3, "disagree": 0}}, "HSE06 against r²SCAN": {"on_each_member's_sign": {"agree": 3, "disagree": 0}, "on_each_pair's_order": {"agree": 3, "disagree": 0}, "mean_difference": -0.237, "mean_absolute_difference_as_percent_of_the_mean_size": 0.6, "mean_absolute_difference_in_changes_between_members_as_percent_of_their_mean_size": 1.9}, "PBEsol against r²SCAN": {"on_each_member's_sign": {"agree": 3, "disagree": 0}, "on_each_pair's_order": {"agree": 3, "disagree": 0}, "mean_difference": -0.0533, "mean_absolute_difference_as_percent_of_the_mean_size": 0.1, "mean_absolute_difference_in_changes_between_members_as_percent_of_their_mean_size": 4.9}}}, {"quantity": "O 1s binding energy from the clean face's vacuum level, in eV", "methods_and_checks": ["Plane-wave PAW DFT in VASP 6.6.1, as the difference of total energies with and without a core hole, corrected on a surface for the hole's periodic images. Each functional takes the same structure, which r²SCAN+rVV10 in our DFT code relaxed, mostly from a learned potential's proposal. Each element's binding energies are tied to one measured line, so the functionals' agreement on their size shows little, and it's their changes between members that test them. The runs have a frozen core, and on our test molecules r²SCAN's 2p shifts of Al, Si, P and S were on average 6 to 7% larger than all-electron PySCF's, by up to 0.6 eV, and some metals' were off by as large a share or more. A small shift whose initial- and final-state parts nearly cancel can be off by a larger one. A member with unlike atoms of an element gives the sort that its note names. Unless the quantity names an element, that atom can be of another element from one member to the next, as the one that binds comes first. Outside metals each face has its own zero, its vacuum level, so a change of binding energy between faces includes that of their potentials, and spectra wouldn't show it as it stands. Members can differ in their site and coverage, and their own records have the known errors."], "members": [{"member": "hydroxylated monoclinic HfO₂(-111), with 2.3 terminal OH and 2.3 bridging OH per nm²", "note": "1s of O in C5O5W, bonded to C, and to Hf of the surface; its sort is unchecked against measurements", "r²SCAN": 538.31, "HSE06": 538.29, "PBEsol": 538.28}, {"member": "hydroxylated α-Al₂O₃(0001), with 15.3 bridging OH per nm²", "note": "1s of O in C5O5W, bonded to C; the mean of 1 at 536.89 and 4 at 537.61 in r²SCAN; its sort is unchecked against measurements", "r²SCAN": 537.46, "HSE06": 537.47, "PBEsol": 537.46}, {"member": "α-cristobalite SiO₂(101) with 4.9 single silanols per nm²", "note": "1s of O in C5O5W, bonded to C; the mean of 1 at 537.92 and 4 at 538.78 in r²SCAN; its sort is unchecked against measurements", "r²SCAN": 538.61, "HSE06": 538.61, "PBEsol": 538.6}], "agreement": {"margin": 0.1, "all methods": {"on_each_member's_sign": {"agree": 3, "disagree": 0}, "on_each_pair's_order": {"agree": 3, "disagree": 0}}, "HSE06 against r²SCAN": {"on_each_member's_sign": {"agree": 3, "disagree": 0}, "on_each_pair's_order": {"agree": 3, "disagree": 0}, "mean_difference": -0.00333, "mean_absolute_difference_as_percent_of_the_mean_size": 0.0, "mean_absolute_difference_in_changes_between_members_as_percent_of_their_mean_size": 2.6}, "PBEsol against r²SCAN": {"on_each_member's_sign": {"agree": 3, "disagree": 0}, "on_each_pair's_order": {"agree": 3, "disagree": 0}, "mean_difference": -0.0133, "mean_absolute_difference_as_percent_of_the_mean_size": 0.0, "mean_absolute_difference_in_changes_between_members_as_percent_of_their_mean_size": 2.6}}}, {"quantity": "C 1s binding energy from the clean face's vacuum level, in eV", "methods_and_checks": ["Plane-wave PAW DFT in VASP 6.6.1, as the difference of total energies with and without a core hole, corrected on a surface for the hole's periodic images. Each functional takes the same structure, which r²SCAN+rVV10 in our DFT code relaxed, mostly from a learned potential's proposal. Each element's binding energies are tied to one measured line, so the functionals' agreement on their size shows little, and it's their changes between members that test them. The runs have a frozen core, and on our test molecules r²SCAN's 2p shifts of Al, Si, P and S were on average 6 to 7% larger than all-electron PySCF's, by up to 0.6 eV, and some metals' were off by as large a share or more. A small shift whose initial- and final-state parts nearly cancel can be off by a larger one. A member with unlike atoms of an element gives the sort that its note names. Unless the quantity names an element, that atom can be of another element from one member to the next, as the one that binds comes first. Outside metals each face has its own zero, its vacuum level, so a change of binding energy between faces includes that of their potentials, and spectra wouldn't show it as it stands. Members can differ in their site and coverage, and their own records have the known errors."], "members": [{"member": "hydroxylated monoclinic HfO₂(-111), with 2.3 terminal OH and 2.3 bridging OH per nm²", "note": "1s of C in C5O5W, bonded to O and W; the mean of 1 at 291.44 and 4 at 292.11 in r²SCAN; its sort is unchecked against measurements", "r²SCAN": 291.97, "HSE06": 292.38, "PBEsol": 291.91}, {"member": "hydroxylated α-Al₂O₃(0001), with 15.3 bridging OH per nm²", "note": "1s of C in C5O5W, bonded to O and W; the mean of 1 at 290.71 and 4 at 291.21 in r²SCAN; its sort is unchecked against measurements", "r²SCAN": 291.11, "HSE06": 291.48, "PBEsol": 291.11}, {"member": "α-cristobalite SiO₂(101) with 4.9 single silanols per nm²", "note": "1s of C in C5O5W, bonded to O and W; the mean of 1 at 291.77 and 4 at 292.37 in r²SCAN; its sort is unchecked against measurements", "r²SCAN": 292.25, "HSE06": 292.62, "PBEsol": 292.23}], "agreement": {"margin": 0.1, "all methods": {"on_each_member's_sign": {"agree": 3, "disagree": 0}, "on_each_pair's_order": {"agree": 3, "disagree": 0}}, "HSE06 against r²SCAN": {"on_each_member's_sign": {"agree": 3, "disagree": 0}, "on_each_pair's_order": {"agree": 3, "disagree": 0}, "mean_difference": 0.383, "mean_absolute_difference_as_percent_of_the_mean_size": 0.1, "mean_absolute_difference_in_changes_between_members_as_percent_of_their_mean_size": 3.5}, "PBEsol against r²SCAN": {"on_each_member's_sign": {"agree": 3, "disagree": 0}, "on_each_pair's_order": {"agree": 3, "disagree": 0}, "mean_difference": -0.0267, "mean_absolute_difference_as_percent_of_the_mean_size": 0.0, "mean_absolute_difference_in_changes_between_members_as_percent_of_their_mean_size": 5.3}}}, {"quantity": "shift from the substrate's own line, of a surface atom that the species has changed, in eV", "methods_and_checks": ["Plane-wave PAW DFT in VASP 6.6.1, as the difference of total energies with and without a core hole, corrected on a surface for the hole's periodic images. Each functional takes the same structure, which r²SCAN+rVV10 in our DFT code relaxed, mostly from a learned potential's proposal. Each element's binding energies are tied to one measured line, so the functionals' agreement on their size shows little, and it's their changes between members that test them. The runs have a frozen core, and on our test molecules r²SCAN's 2p shifts of Al, Si, P and S were on average 6 to 7% larger than all-electron PySCF's, by up to 0.6 eV, and some metals' were off by as large a share or more. A small shift whose initial- and final-state parts nearly cancel can be off by a larger one. A member with unlike atoms of an element gives the sort that its note names. Unless the quantity names an element, that atom can be of another element from one member to the next, as the one that binds comes first. Outside metals each face has its own zero, its vacuum level, so a change of binding energy between faces includes that of their potentials, and spectra wouldn't show it as it stands. Members can differ in their site and coverage, and their own records have the known errors."], "members": [{"member": "hydroxylated monoclinic HfO₂(-111), with 2.3 terminal OH and 2.3 bridging OH per nm²", "note": "1s of surface O bonded to H and 2 Hf, and to W of the species; its sort is unchecked against measurements", "r²SCAN": 1.42, "HSE06": 1.41, "PBEsol": 1.31}, {"member": "hydroxylated α-Al₂O₃(0001), with 15.3 bridging OH per nm²", "note": "1s of surface O bonded to H and 2 Al, and to W of the species; its sort is unchecked against measurements", "r²SCAN": 1.65, "HSE06": 1.66, "PBEsol": 1.57}, {"member": "α-cristobalite SiO₂(101) with 4.9 single silanols per nm²", "note": "1s of surface O bonded to H and Si, and to W of the species; its sort is unchecked against measurements", "r²SCAN": 1.32, "HSE06": 1.32, "PBEsol": 1.29}], "agreement": {"margin": 0.1, "all methods": {"on_each_member's_sign": {"agree": 3, "disagree": 0}, "on_each_pair's_order": {"agree": 2, "disagree": 0, "too_close_to_tell": 1}}, "HSE06 against r²SCAN": {"on_each_member's_sign": {"agree": 3, "disagree": 0}, "on_each_pair's_order": {"agree": 2, "disagree": 0, "too_close_to_tell": 1}, "mean_difference": 0.0, "mean_absolute_difference_as_percent_of_the_mean_size": 0.5, "mean_absolute_difference_in_changes_between_members_as_percent_of_their_mean_size": 6.1}, "PBEsol against r²SCAN": {"on_each_member's_sign": {"agree": 3, "disagree": 0}, "on_each_pair's_order": {"agree": 2, "disagree": 0, "too_close_to_tell": 1}, "mean_difference": -0.0733, "mean_absolute_difference_as_percent_of_the_mean_size": 5.0, "mean_absolute_difference_in_changes_between_members_as_percent_of_their_mean_size": 24.2}}}]}